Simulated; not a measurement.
{"formula": "Na2ZnSiS4", "space_group": "I-4", "property": "refractive index and optical absorption", "method": {"name": "r²SCAN by independent particles, moved to HSE06's gap, without excitons, local fields, phonons or spin–orbit coupling", "program": "dft", "known_error": "In our tests on 54 crystals with direct gaps over 1.2 eV, it missed the refractive index measured below the gap by 3% on average, while Abbe numbers were about a quarter too high, and absorption near the edge was often only half the measured."}, "notes": ["The remaining notes are on the crystal's structure and ground state.", "The gap in r²SCAN is typically 20 to 30% too narrow, by our tests."], "structure": {"cell": {"a": 6.283, "c": 8.927}, "sites": [["Na", "2a", 0, 0, 0], ["Na", "2c", 0, 0.5, 0.25], ["Zn", "2b", 0, 0, 0.5], ["Si", "2d", 0, 0.5, 0.75], ["S", "8g", 0.1785, 0.2718, 0.6256]], "relaxed_in": "r²SCAN", "starting_structure": "a calculated one, made by putting other elements into a structure from the Materials Project or the Crystallography Open Database and relaxing it with the learned potential PET-OMat"}, "values": {"refractive_index_at_long_wavelengths": 2.06, "electronic_permittivity": 4.26, "refractive_index_at_589_nm": 2.13, "refractive_index_at_589_nm_by_polarisation": {"across c": 2.15, "along c": 2.1}, "birefringence_at_long_wavelengths": 0.044, "birefringence_at_589_nm": 0.044, "abbe_number": 22, "onset_of_direct_absorption_at_1_per_μm_eV": 4.55, "onset_above_band_gap_eV": 0.13, "onset_of_direct_absorption_at_10_per_μm_eV": 5.09, "direct_absorption_at_589_nm_per_μm": 0, "efficiency_of_an_ideal_solar_cell_0.5_μm_thick_by_direct_absorption_percent": 0.0}, "ground_state": {"method": "r²SCAN", "program": "dft", "energy_above_hull_meV_per_atom": 17, "magnetic_order": "none"}, "notes_on_the_results": {"notes": ["Every transition is moved up by 0.51 eV, which makes the least direct gap 4.42 eV, as in HSE06. That is also its band gap.", "The transition across r²SCAN's least direct gap, at Γ, is allowed: its Kane energy 2|p|²/m is 3.18 eV, as a mean over polarisations (0.00 across c and 9.5 along c).", "Some polarisation reaches 1 per μm at 4.44 eV, and at 4.83 eV all of them do, a spread of 0.39 eV. By axis, it is first reached at 4.83 eV across c and 4.44 eV along c.", "Up to 11 eV, the mean ε₂, smoothed by 0.1 eV, has peaks of 7.8 at 6.3 eV, 7.0 at 7.3 eV and 6.8 at 8.3 eV.", "The onsets share the error of HSE06's gap. In our tests on crystals other than halides to which it gave 4 to 6 eV, HSE06 missed 14 measured band gaps by 0.4 eV on average, nearly always too narrow, and 28 edges of absorption by as much, either way."]}, "run_times": {"this_property": ["HSE06 single point with band energies (8 atoms, 3×3×3 k-mesh, bands at 6 k-points): 32 s on 16 vCPUs (AMD EPYC).", "r²SCAN single point with independent-particle optics (8 atoms, 5×5×5 k-mesh, 63 bands, k·p interpolation between the k-points): 39 s on 4 vCPUs (Intel Xeon).", "r²SCAN single point with independent-particle optics (8 atoms, 5×5×5 k-mesh, 1 k-point for the optics, 18 empty bands): 16 s on 4 vCPUs (Intel Xeon).", "Together these used 12 vCPU-minutes."]}}